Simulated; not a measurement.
{"formula": "Ba2HgS5", "space_group": "Pnma", "property": "the gap in a hybrid whose exact exchange follows the crystal's screening at every distance", "method": {"name": "a range-separated dielectric-dependent hybrid, starting from the crystal as relaxed in r²SCAN+rVV10", "program": "dft", "run_in": "DD-RSH-CAM with spin–orbit coupling", "in_general": "DD-RSH-CAM (Chen et al., 2018, Phys. Rev. Materials 2, 073803) has full exact exchange at short range, and at long range a share 1/ε∞, by r²SCAN. Elements beyond Ni bring spin–orbit coupling, except beside some lanthanides. Zero-point motion is omitted. On 37 semiconductors without O or Cu, at measured cells, its mean error was 0.16 eV, and plain HSE06's 0.22. Many oxides' gaps are 0.5 to 1 eV too wide. The DFT code gives the permittivity, the screening and the levels. Our own scripts fit the range, and find the band edges, taking levels between the k-mesh's points from a like hybrid of shorter range."}, "structure": {"cell": {"a": 12.203, "b": 8.611, "c": 8.334}, "sites": [["Ba", "8d", 0.1878, 0.0067, 0.1431], ["Hg", "4c", 0.4915, 0.25, 0.9845], ["S", "4c", 0.1771, 0.25, 0.4448], ["S", "4c", 0.3056, 0.25, 0.9097], ["S", "4c", 0.4725, 0.25, 0.4296], ["S", "8d", 0.068, 0.5499, 0.8024]], "relaxed_in": "r²SCAN+rVV10", "starting_structure": "a measured one from the Crystallography Open Database"}, "values": {"band_gap_by_DD-RSH-CAM_in_eV": 3.32, "excess_of_the_least_direct_gap_over_the_band_gap_by_DD-RSH-CAM_in_eV": 0, "electronic_permittivity_by_r²SCAN": 4.99, "inverse_range_of_the_screening_in_Å⁻¹": 1.25}, "notes_on_the_results": {"notes": ["The DFT code calculated the crystal as relaxed in r²SCAN+rVV10, with no atom moved, and made its orbitals self-consistent in the dielectric-dependent hybrid DD-RSH-CAM. Here its share of exact exchange falls from 100% at short range to 20.1% at long range, and the rest is PBE's. The share is half way down when two electrons are 0.38 Å apart.", "The share at long range is the inverse of the electronic permittivity, which by perturbation theory in r²SCAN is 4.99, the mean of the principal values 4.71, 4.99 and 5.26.", "The inverse range, μ = 1.25 Å⁻¹, is fitted to the screening, as calculated at 1952 wavevectors in the random-phase approximation on r²SCAN's bands.", "Band gap in DD-RSH-CAM, with spin–orbit coupling: 3.32 eV, direct, at a point near k = (0, 0, 0.4). Without the coupling the band gap is 3.33 eV. The change that the coupling makes was found on a coarser k-mesh. Here k is in the reciprocal axes of the conventional cell."]}, "run_times": {"this_calculation": ["r²SCAN DFPT permittivity and Born charges with their ground state (32 atoms, 24 k-points, further k-points of its own for the field's response): 46 s on 16 vCPUs (AMD EPYC).", "RPA@r²SCAN dielectric matrix at one q-point with its ground state (32 atoms, 1 k-point, 3,653 empty bands, 100 eV screening cutoff): 5.5 min on 16 vCPUs (Intel Xeon).", "DD-RSH-CAM single point, 2 runs (32 atoms): 81 s (4 k-points) and 4.1 min (12 k-points) on 32 vCPUs (AMD EPYC).", "DD-RSH-CAM's screened stand-in single point with band energies, 2 runs (32 atoms): 2.1 min (4 k-points, bands at 5 k-points) and 3.8 min (12 k-points, bands at 7 k-points) on 32 vCPUs (AMD EPYC).", "r²SCAN+SOC single point with band energies (32 atoms, 8 k-points, with a search for the band edges over many further k-points): 45 s on 16 vCPUs (AMD EPYC).", "DD-RSH-CAM+SOC single point (32 atoms, 4 k-points): 23 min on 32 vCPUs (AMD EPYC).", "DD-RSH-CAM's screened stand-in+SOC single point with band energies (32 atoms, 4 k-points, bands at 3 k-points): 53 min on 16 vCPUs (AMD EPYC).", "Together these used 34 vCPU-hours."]}}